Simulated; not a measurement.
{"formula": "CaCu2S2", "space_group": "Pnma", "property": "electric field gradients and quadrupole couplings", "method": {"name": "r²SCAN", "program": "dft", "known_error": "In our tests on 74 crystals, 83 quadrupole couplings of various elements lay typically 10% from the measured ones, and within 25% four times in five, though small ones can be far off."}, "notes": ["The gradients are for atoms at rest. Vzz is the tensor's principal value of largest size. A coupling is the size of eQVzz/h, for the isotope's tabulated quadrupole moment Q (Stone, IAEA, INDC(NDS)-0833, 2021). A site's number counts its element's sites in the structure's order.", "The remaining notes are on the crystal's structure and ground state.", "r²SCAN puts Cu's and Ag's filled d levels too high, so such a compound's gap is typically 0.6 to 1.1 eV too narrow, and can close."], "caution": "Some of these results are doubtful; see the notes after them.", "values": {"sites": {"Ca": {"Vzz_1e21_V_per_m2": -1.8, "asymmetry": 0.24, "isotope": "43Ca", "quadrupole_coupling_size_MHz": 1.77, "highest_NQR_line_MHz": 0.378}, "Cu1": {"Vzz_1e21_V_per_m2": 1.36, "asymmetry": 0.26, "Vzz_axis": "towards a neighbouring S", "isotope": "63Cu", "quadrupole_coupling_size_MHz": 7.24, "highest_NQR_line_MHz": 3.66}, "Cu2": {"Vzz_1e21_V_per_m2": 2.33, "asymmetry": 0.33, "Vzz_axis": "at 62° to its shortest bond (to S)", "isotope": "63Cu", "quadrupole_coupling_size_MHz": 12.4, "highest_NQR_line_MHz": 6.32}, "S1": {"Vzz_1e21_V_per_m2": -5.44, "asymmetry": 0.96, "isotope": "33S", "quadrupole_coupling_size_MHz": 9.13, "highest_NQR_line_MHz": 5.22}, "S2": {"Vzz_1e21_V_per_m2": -4.85, "asymmetry": 0.95, "isotope": "33S", "quadrupole_coupling_size_MHz": 8.13, "highest_NQR_line_MHz": 4.64}}}, "structure": {"cell": {"a": 9.216, "b": 3.796, "c": 9.694}, "sites": [["Ca", "4c", 0.2432, 0.25, 0.1889], ["Cu", "4c", 0.4302, 0.25, 0.4482], ["Cu", "4c", 0.4441, 0.25, 0.9131], ["S", "4c", 0.0166, 0.25, 0.8149], ["S", "4c", 0.1812, 0.25, 0.4772]], "relaxed_in": "r²SCAN", "starting_structure": "a guess, made by putting other elements into another crystal's structure, and relaxing or resizing it with learned potentials"}, "ground_state": {"method": "r²SCAN", "program": "dft", "energy_above_hull_meV_per_atom": 56, "magnetic_order": "none"}, "notes_on_the_results": {"notes": ["By Löwdin's projections, Cu1's d orbitals hold 9.80 electrons, and dxy + dx²−y² − (dxz + dyz)/2 − dz² is +0.01, with z along the axis of Vzz; Cu2's d orbitals hold 9.81 electrons, and dxy + dx²−y² − (dxz + dyz)/2 − dz² is −0.01, with z along the axis of Vzz. These counts move charge from anions to cations, so they compare only between sites with like neighbours, and to about 0.03 electron. A positive imbalance makes Vzz more positive, but uneven p orbitals, which aren't counted, often outweigh it.", "Where the asymmetry is near 1, Vzz's sign and axis say little.", "The remaining notes are on the crystal's structure and ground state.", "Another structure of this formula, a measured one (COD 4001658) in space group P-3m1, lies 39 meV per atom below the crystal."]}, "run_times": {"this_property": ["r²SCAN single point with electric field gradients (20 atoms, 126 k-points): 54 s on 4 vCPUs (Intel Xeon).", "r²SCAN single point (20 atoms, 126 k-points): 46 s on 4 vCPUs (Intel Xeon).", "Together these used 6.7 vCPU-minutes."]}}